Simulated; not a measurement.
{"formula": "Na2NpS3", "space_group": "C2/m", "property": "effective masses", "method": {"name": "r²SCAN without spin–orbit coupling or phonons, as the bare bands' conductivity masses, averaged over each edge's carriers at 300 K", "program": "The DFT code and BoltzTraP2 26.3.1"}, "notes": ["A carrier's mass is the harmonic mean over directions.", "The distance to the next band is the least at one k-point, among the states within 0.1 eV of the edge.", "The moments are held in their order, which a real crystal may have lost at 300 K. Another order, even of nearly the same energy, can halve or double a heavy mass.", "Values are capped at 50 mₑ. A heavier mass is only rough, and the interpolation's noise can make it far too light.", "In reality an actinide's 5f bands are much changed by spin–orbit coupling and by correlation, which are left out, so the figures for any edge that is made of them are only a rough guide.", "The remaining notes are on the crystal's structure and ground state.", "A partly filled 5f shell has several states in r²SCAN, and a calculation can end in one that is up to 0.1 eV per atom above the lowest, with another gap and another ranking of the magnetic orders.", "The ground state's moments on neptunium are the spins alone, without the orbital moments that spin–orbit coupling brings. The real moments on neptunium, and their order, may be quite different, or they may vanish.", "r²SCAN puts the filled 5f levels of neptunium too high and the empty ones too low, so the real gap may be much wider than r²SCAN's.", "With spin–orbit coupling a gap in r²SCAN is usually too narrow, so it needn't be nearer the real one than the gap without.", "r²SCAN can choose the wrong magnetic order, or give one to a crystal that really has none."], "caution": "Some of these results are doubtful; see the notes after them.", "structure": {"cell": {"a": 6.984, "b": 12.092, "c": 6.975, "beta": 109.63}, "sites": [["Na", "2a", 0, 0, 0], ["Na", "2d", 0, 0.5, 0.5], ["Na", "4g", 0, 0.3402, 0], ["Np", "4h", 0, 0.1673, 0.5], ["S", "4i", 0.2218, 0, 0.7306], ["S", "8j", 0.2448, 0.1781, 0.2711]], "relaxed_in": "r²SCAN", "starting_structure": "a calculated one from the Alexandria database"}, "values": {"electron_mass_mₑ": 13, "electron_masses_by_direction_mₑ": {"along a": 4.6, "along b": "over 50", "normal to the ab plane": "over 50"}, "electron_density_of_states_mass_mₑ": 14, "effective_density_of_conduction_states_at_300_K_per_cm3": 1.3e+21, "distance_to_the_next_conduction_band_of_its_spin_eV": 0.03, "hole_mass_mₑ": 14, "hole_masses_by_direction_mₑ": {"at 4° from a": 5.5, "at 4° from the normal to the ab plane": "over 50", "along b": "over 50"}, "hole_density_of_states_mass_mₑ": 15, "effective_density_of_valence_states_at_300_K_per_cm3": 1.5e+21, "distance_to_the_next_valence_band_of_its_spin_eV": 0.0}, "ground_state": {"method": "r²SCAN", "program": "dft", "energy_above_hull_meV_per_atom": 0, "magnetic_order": "antiferromagnetic"}, "notes_on_the_results": {"notes": ["Electrons: 4.63 mₑ along a, 83 along b and 420 normal to the ab plane, with a harmonic mean of 13.0. Their density-of-states mass, with all bands and valleys, is 13.6 mₑ. At the edge's own wavevector, the next band of its spin lies 0.06 eV higher. Among the states within 0.1 eV of the edge, that vertical distance falls to about 0.03 eV.", "Holes: 5.55 mₑ at 4° from a, 60 at 4° from the normal to the ab plane and 92 along b, with a harmonic mean of 14.4. Their density-of-states mass, with all bands and valleys, is 15.2 mₑ. At the edge's own wavevector, the next band of its spin lies 0.02 eV lower. Among the states within 0.1 eV of the edge, that vertical distance falls to zero.", "The gap of these bands, 1.16 eV, is well under HSE06's, 2.59, so their edges may be other states than the real ones, or have other shapes.", "The magnetic cell is twice as large as the crystal's primitive cell. That folds the bands, so the next band can be the same one, brought from another wavevector."], "on_the_method": {"known_error": "We have no test on magnets or on bands as narrow as its electrons' and holes', whose masses depend strongly on the functional, and whose real carriers often hop as small polarons."}}, "run_times": {"this_property": ["r²SCAN single point with band energies, 5 runs (24 atoms, 75 k-points, spin-polarised): from 2.3 min (bands at 30 k-points) to 12 min (bands at 320 k-points) on 16 vCPUs, summing to 30 min.", "BoltzTraP2, band interpolation and Boltzmann transport (24 atoms, 24 bands, 207 irreducible k-points): 7 s on 4 vCPUs (AMD EPYC).", "Together these used 8.0 vCPU-hours."]}}